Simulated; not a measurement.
{"formula": "Ti2MoGe", "space_group": "P4/mmm", "property": "Bader charges", "method": {"name": "r²SCAN, with Bader's analysis of the density", "program": "our DFT code", "known_error": "In our tests on over 100 crystals, our DFT code's and VASP's mean charges of an element differed by 0.01 e in the median, and by about 0.3 e at most, in perchlorates, where our DFT code's match a calculation with all the electrons."}, "notes": ["A Bader charge is not an oxidation state: in a salt it's usually smaller, and in an alloy it also counts how the atoms share the space.", "Our own script averages the atoms' charges, and gives any maximum of the density on a bond between two like atoms of a non-metal or metalloid to those atoms.", "Electrons between the atoms, as in an electride, count as an atom's unless the density has a maximum there."], "structure": {"cell": {"a": 3.293, "c": 5.746}, "sites": [["Ti", "2g", 0, 0, 0.2489], ["Mo", "1c", 0.5, 0.5, 0], ["Ge", "1d", 0.5, 0.5, 0.5]], "relaxed_in": "r²SCAN", "starting_structure": "a calculated one from the Alexandria database"}, "values": {"mean_charges_e": {"Ti": 1.14, "Mo": -0.99, "Ge": -1.28}, "mean_basin_volumes_Å3": {"Ti": 10.7, "Mo": 20.6, "Ge": 20.4}}, "ground_state": {"method": "r²SCAN", "program": "our DFT code", "energy_above_hull_meV_per_atom": 78, "magnetic_order": "none"}, "run_times": {"this_property": ["Our DFT code, r²SCAN single point with Bader charges (4 atoms, 3,136 k-points): 24 s on 4 vCPUs (AMD EPYC)."]}}